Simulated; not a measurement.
{"formula": "Ni2IrSb6", "space_group": "P-31m", "property": "Mössbauer parameters", "of": {"nucleus": "193Ir"}, "method": {"name": "r²SCAN", "program": "dft", "known_error": "These runs use's own PAW data, which differ from the ground state's."}, "notes": ["Spin–orbit coupling is left out, which can move the gradients at and beside Ir and Sb. In our tests it moved some heavy elements' by next to nothing, and Bi's in Bi₂Se₃ by over half."], "values": {"sites": {"Ir": {"isomer_shift_mm_per_s": -0.58, "quadrupole_splitting_mm_per_s": -0.62, "Vzz_1e21_V_per_m2": -4.0, "asymmetry": 0, "Vzz_axis": "along c"}}}, "structure": {"cell": {"a": 6.668, "c": 5.042}, "sites": [["Ni", "2c", "1/3", "2/3", 0], ["Ir", "1b", 0, 0, 0.5], ["Sb", "6k", 0.3537, 0, 0.261]], "relaxed_in": "r²SCAN", "starting_structure": "a calculated one from the Alexandria database"}, "ground_state": {"method": "r²SCAN", "program": "dft", "energy_above_hull_meV_per_atom": 69, "magnetic_order": "none"}, "notes_on_the_results": {"notes": ["The parameters are for atoms at rest. Velocities are for the γ ray of 73 keV. The splitting has the sign of eQVzz, for the ground level's tabulated quadrupole moment Q of +751 mb (Stone, IAEA, INDC(NDS)-0833, 2021).", "By Löwdin's projections in the DFT code, Ir's d orbitals hold 8.19 electrons, and dxy + dx²−y² − (dxz + dyz)/2 − dz² is −0.15, with z along the axis of Vzz. These counts move charge from anions to cations, so they compare only between sites with like neighbours, and to about 0.03 electron. A positive imbalance makes Vzz more positive, but uneven p orbitals, which aren't counted, often outweigh it.", "The isomer shift is against Ir metal, from the density at the nucleus by a straight line that is fitted to the measured shifts of 7 sites. So few sites make the known error itself unsure, and five of them are complex ions, which we calculated in salts of our own choice."]}, "run_times": {"this_property": ["r²SCAN single point with electric field gradients (9 atoms, 2,304 k-points): 2.7 min on 4 vCPUs (Intel Xeon).", "r²SCAN single point with electric field gradients on a coarser k-mesh as a check (9 atoms, 1,300 k-points): 1.7 min on 4 vCPUs (Intel Xeon).", "r²SCAN single point (9 atoms, 640 k-points): 34 s on 4 vCPUs (AMD EPYC).", "Together these used 20 vCPU-minutes."]}}